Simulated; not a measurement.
{"formula": "Ba3PtSe2", "space_group": "Immm", "property": "band gap", "method": {"name": "HSE06, without phonons or spin–orbit coupling, but for the values that name the coupling", "program": "dft", "known_error": "In our tests on nine compounds of Pd, Pt or Ir without moments, none an oxide, fluoride or chloride, HSE06 missed the measured gap by 0.3 eV on average, either way."}, "notes": ["The change that spin–orbit coupling makes to the gap is from HSE06 made self-consistent with it.", "Coordinates of k are in the reciprocal axes of the conventional cell."], "values": {"band_gap_eV": 2.64, "gap_type": "indirect", "valence_top_at": "zone-boundary point k = (0, 0.5, 0.5)", "conduction_bottom_at": "zone-boundary point k = (0.5, 0.5, 0)", "least_direct_gap_eV": 2.67, "least_direct_gap_at": "zone-boundary point k = (0, 0.5, 0.5)", "band_gap_with_spin_orbit_eV": 2.48, "least_direct_gap_with_spin_orbit_eV": 2.51}, "structure": {"cell": {"a": 4.607, "b": 6.529, "c": 13.842}, "sites": [["Ba", "2a", 0, 0, 0], ["Ba", "4i", 0, 0, 0.3384], ["Pt", "2d", 0.5, 0, 0.5], ["Se", "4j", 0.5, 0, 0.1685]], "relaxed_in": "r²SCAN+rVV10", "starting_structure": "a calculated one from the Alexandria database"}, "ground_state": {"method": "r²SCAN+rVV10", "program": "dft", "energy_above_hull_meV_per_atom": 68, "band_gap_eV": 2.33, "band_gap_with_spin_orbit_eV": 2.06, "magnetic_order": "none"}, "run_times": {"this_property": ["HSE06 single point with band energies, 2 runs (6 atoms): 12 s (32 k-points, bands at 2 k-points) and 19 s (48 k-points, bands at 6 k-points) on 16 vCPUs (AMD EPYC).", "HSE06+SOC single point with band energies (6 atoms, 32 k-points, bands at 2 k-points): 81 s on 16 vCPUs (AMD EPYC).", "Together these used 30 vCPU-minutes."]}}